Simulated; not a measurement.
{"formula": "LuNiB4", "space_group": "Pbam", "property": "orbital make-up of the electronic states", "method": {"name": "r²SCAN, with Löwdin's projections of the states", "program": "our DFT code", "known_error": "In our tests on 61 crystals, our DFT code and VASP agreed within 0.05 eV on a centre and 1 point on a share nine times in ten, but another choice of orbitals often changes a share by 10 to 60% of itself, and typically moves a centre by 0.1 eV, or by 0.3 for an early metal's d and 0.7 for a metal's p."}, "notes": ["Our DFT code projects the states on free atoms' orbitals, made orthogonal by Löwdin's method, and our own script averages over energy, so counts and shares are approximate.", "A shell's centre is the mean energy of the middle 80% of its filled states, over all its element's atoms, and its marks are the means around their 10% and 90% points. Its count includes its share of the bonds, so a formally empty shell has one too.", "Energies are from the Fermi level, and states are counted down to −12 eV, or −17 for Lu 5d and B 2p. A shell may have gaps between its marks, so its centre is a mean and needn't be a level. Weight in a distant band can pull a mark far out, and the centre too.", "Densities of states are of both spins, and are converged to about 5%, except beside narrow peaks and in dips. Those at the Fermi level are averaged over about 0.1 eV, so beside a steep edge they take in its tail.", "The rest of the states lies in shells that aren't named, such as most elements' outer s, or in no orbital, as between the atoms. Most metals' empty p shells aren't projected on, so their neighbours' counts and shares take in part of that weight.", "The d shell of Lu is wide enough to take in part of the neighbours' states, so its weight in the filled states and at the Fermi level can be too high.", "r²SCAN puts Lu's filled 4f levels too high, so their centre is too shallow.", "These states are calculated without spin–orbit coupling, which would split Lu 4f."], "values": {"filled_shells": {"Lu 5d": {"electrons_per_atom": 2.2, "centre_eV": -4.76, "lower_mark_eV": -10.6, "upper_mark_eV": -1.0}, "Lu 4f": {"electrons_per_atom": 14.0, "centre_eV": -4.5, "lower_mark_eV": -4.6, "upper_mark_eV": -4.3}, "Ni 3d": {"electrons_per_atom": 8.6, "centre_eV": -2.96, "lower_mark_eV": -5.1, "upper_mark_eV": -1.1}, "B 2p": {"electrons_per_atom": 2.5, "centre_eV": -4.94, "lower_mark_eV": -9.9, "upper_mark_eV": -1.6}}, "states_at_the_fermi_level_per_eV_per_atom": 0.29, "mean_states_per_eV_per_atom_in_ranges_from_the_fermi_level": {"−1.5 to 0 eV": 0.28, "−0.3 to 0 eV": 0.28, "0 to 0.3 eV": 0.33, "0 to 1.5 eV": 0.23}, "shares_at_the_fermi_level_percent": {"Ni 3d": 40, "B 2p": 37, "Lu 5d": 17, "the rest": 6}, "states_at_the_fermi_level_per_eV_per_atom_of_its_element": {"Lu 5d": 0.29, "Lu 4f": 0.008, "Ni 3d": 0.71, "B 2p": 0.16}}, "structure": {"cell": {"a": 5.837, "b": 11.321, "c": 3.337}, "sites": [["Lu", "4g", 0.1271, 0.1503, 0], ["Ni", "4g", 0.1338, 0.4117, 0], ["B", "4h", 0.0218, 0.6921, 0.5], ["B", "4h", 0.114, 0.5477, 0.5], ["B", "4h", 0.1364, 0.9672, 0.5], ["B", "4h", 0.2138, 0.8144, 0.5]], "relaxed_in": "r²SCAN", "starting_structure": "a calculated one from the Materials Project"}, "ground_state": {"method": "r²SCAN", "program": "our DFT code", "energy_above_hull_meV_per_atom": 0, "magnetic_order": "none"}, "notes_on_the_results": {"notes": ["Within 1.5 eV of the Fermi level the density of states, per eV and atom and averaged over about 0.1 eV, is highest (0.39) at +0.35 eV. Within 1.5 eV of the Fermi level it is lowest (0.11) at +1.30 eV."]}, "run_times": {"this_property": ["Our DFT code, r²SCAN single point with density of states (24 atoms, 264 k-points, 1,320-point k-mesh for the density of states): 60 s on 16 vCPUs (AMD EPYC)."]}}